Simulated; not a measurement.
{"formula": "Sc2CuGa2", "space_group": "P4/mbm", "property": "optical response and colour of a metal", "method": {"name": "r²SCAN", "program": "dft", "known_error": "In our tests on 21 metals, its reflectance near 633 nm missed the measured one by 4 percentage points in the median, but by 19 to 28 in copper, TiN and AuAl₂, and in an earlier test by 38 in VN."}, "notes": ["The spectrum is that of independent particles, without local fields or spin–orbit coupling. The free electrons' damping isn't calculated, but taken as 0.1 eV. The transitions between bands are smeared by 0.1 eV, and their lifetimes, which would smooth peaks and dips, are left out.", "A reflectance is a flat surface's at normal incidence, and the colour is that of its mirror reflection in daylight. They and ε are means over polarisations. The film is free-standing and has that mean ε, and the sunlight is AM1.5G. The sphere is far smaller than the wavelength, and a value for a range is a mean over photon energy. The dip is the lowest clear local minimum from 390 to 750 nm, and its place is only rough.", "r²SCAN puts the filled d bands of Cu too high, so any transitions from them begin too low, in a true metal by some tenths of an eV.", "The lowest plasmon is taken as the first energy at which ε₁ rises through zero with an ε₂ under 2, or under 5 if that zero is sharp. The strongest peak of energy loss can lie far higher. Over 8 eV ε₁ often grazes zero, so the plasmon can be many eV wide, and another zero could have counted. Its energy hasn't been tested against measurement."], "values": {"unscreened_plasma_energy_of_free_electrons_eV": 3.56, "least_unscreened_plasma_energy_over_polarisations_eV": 3.42, "polarisation_of_plasmon_and_onset": "along c", "lowest_plasmon_eV": 14.29, "interband_onset_eV": null, "reflectance_percent": {"450 nm": 51, "550 nm": 49, "633 nm": 53, "650 nm": 55}, "permittivity_at_633_nm": {"ε1": -2.0, "ε2": 19}, "dip_in_reflectance": {"wavelength_nm": 570, "reflectance_percent": 48}, "interband_ε2": {"0.5 eV": 45, "0.75 eV": 36, "1 eV": 27, "1.25 eV": 28, "1.5 eV": 21, "2 eV": 18, "3 eV": 9.0, "5 eV": 10}, "plasmonic_quality_−ε1/ε2_at_633_nm": 0.11, "colour_CIELAB": {"L*": 76, "a*": 0, "b*": -1, "C*": 1}, "sunlight_absorbed_by_an_opaque_piece_percent": 43, "daylight_through_a_10_nm_film_percent": 27, "width_of_hyperbolic_range_eV": 0.0, "absorption_of_a_small_sphere_in_water_um2_per_um3": {"400 to 700 nm": 18, "700 to 1350 nm": 6.2}, "mean_interband_ε2_from_800_to_2500_nm": 30}, "structure": {"cell": {"a": 6.478, "c": 4.226}, "sites": [["Sc", "4g", 0.1681, 0.6681, 0], ["Cu", "2b", 0, 0, 0.5], ["Ga", "4h", 0.3612, 0.8612, 0.5]], "relaxed_in": "r²SCAN", "starting_structure": "a calculated one from the Alexandria database"}, "ground_state": {"method": "r²SCAN", "program": "dft", "energy_above_hull_meV_per_atom": 63, "magnetic_order": "none"}, "notes_on_the_results": {"notes": ["The free electrons' plasma energy is 3.56 eV (3.4 across c and 3.8 along c). The plasmon is given for light polarised along c, where the crystal conducts best. That polarisation's ε₁ first rises through zero at 2.03 eV, but with an ε₂ of 5.0 that is too damped to count as a plasmon. With such a loss a zero counts only if its width is under a fifth of its energy, and this one's width is 0.50 eV. The lowest zero that is sharp, or has little loss, is the plasmon at 14.29 eV.", "Up to 8 eV, the mean ε₂ of the transitions between bands has a local peak of 12 at 5.5 eV. For light polarised along c, the ε₂ of the transitions between bands is already over 1 at 0.3 eV, the lowest energy that is looked at, so no onset is given. A clear window, in which it stays under 1 just above the plasmon, is looked for only where the plasmon lies under 5 eV.", "At 633 nm, by axis, ε is −2.3 + 25i across c and −1.5 + 5.5i along c. Depending on the polarisation, it reflects 59% across c and 40% along c, a contrast of 19 points.", "Between 0.5 and 5 eV, a small sphere of it in water absorbs with its most prominent peak at 1.95 eV, where its cross-section for each volume is 17 μm² per μm³ and ε is −1.7 + 5.6i for the polarisation that absorbs most. By 5 eV that cross-section has risen further, to 46. The sphere's plasmon needs ε₁ near −3.5 and a small ε₂.", "From 2.04 eV to 3.73 eV, ε₁ is negative for one polarisation and positive for another, and that is the widest of several such stretches. But to count as hyperbolic it has to be larger in size than ε₂ in both, and no such range is 0.05 eV wide. Within that stretch it comes nearest at 2.60 eV, where ε is −8.1 + 13i across c and 7.4 + 8.6i along c.", "The remaining notes are on the crystal's structure and ground state.", "Another structure of this formula, one from Alexandria in space group C2/m, lies 50 meV per atom below the crystal."]}, "run_times": {"this_property": ["r²SCAN single point with independent-particle optics (10 atoms, 320 k-points, 80-point k-mesh for the optics, 141 bands, k·p interpolation between the k-points): 62 s on 4 vCPUs (Intel Xeon)."]}}